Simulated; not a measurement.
{"film": "amorphous InGaZnO₄", "defect": "an added H₂ molecule", "series": "H₂ molecules in amorphous InGaZnO₄, from site to site", "method": "Plane-wave PAW DFT in our DFT code, at the one k-point (¼, ¼, ¼) and at the film's own fixed lattice. r²SCAN found the structures, with the middle of a smooth cutoff at 330 eV in the searches and then at 540 eV. HSE06, DD-PBE0 and HISS are single points at those structures, at 510 eV. DD-PBE0 has 1/ε∞ = 0.276 of exact exchange, by the film's calculated ε∞, and HISS is a double range-separated hybrid. An even number of electrons was relaxed without spin, and then tested for a lower magnetic state in r²SCAN, but in the hybrids only at saddles with a narrow gap. \"HSE06, relaxed\" is no single point, but has each structure converged again in HSE06. At each charge DFT relaxed starting structures about the site, and for a full shell that stayed there a learned potential proposed more. The lowest form at the site was taken, which needn't be the lowest in the cell. Where hops were searched, it then settled, step by step, into any lower minimum that it reaches with its electrons kept, either over less than 0.2 eV or, if that minimum is no hop away, by a way no higher than its lowest hop. Values are for the settled form unless they say otherwise. Only intact H₂ was searched, and a split pair may lie lower. Its turning is treated as a harmonic vibration, which is crude in a wide void. A formation energy has the Fermi level at the conduction edge, counts O from ½O₂ and H from ½H₂ at rest, and has Kumagai and Oba's correction for a charge's images. A level (q/q′) is the Fermi level at which those charges tie. Levels are counted from the same method's conduction edge in the perfect cell, with its atoms at rest, so a negative one is in the gap and a positive one in the band. That edge is at Γ, from a 2×2×2 mesh. Electrons that spread over more than a quarter of the atoms are the band's, and give no value. Atoms' shares and charges, lengths and harmonic wavenumbers are r²SCAN's. A free energy adds the ideal gas and three modes for each atom that comes or goes, and no other change in the film's vibrations or edges. To see whether the glass itself had relaxed, each full shell's form was undone, with any missing O put back in the best of up to 25 holes. A form one hop away wasn't, and may include such a gain. It's the end of one of the lowest few hops, and others may end lower. In, Ga and Zn count as bonded to O within 2.65, 2.35 and 2.5 Å, and to H within 2.45, 2.2 and 2.25. A bond to O is broken or made if it passes that by 0.15 Å on both sides. Coordinates are in Å from the O, the vacant site, the H or the middle of two H.", "film's_making": "The film is modelled by 8 cubic, periodic and stoichiometric cells of 168 atoms, with no surface and no hydrogen of their own. A learned potential cooled each from a melt, at 10 K/ps from 1,900 to 700 K, at no pressure. r²SCAN relaxed the cells to zero pressure, though a cube keeps a shear stress of about 1 GPa, and aged them: it put a vacancy (neutral, and +2) or a proton at each O, or a hydride beside each metal atom, relaxed, undid that and relaxed again, and kept any form that was over 0.04 eV lower with no O–O or metal–metal bond. A wider search can still find lower ones. A sputtered or ALD film isn't made so, and its structure may differ.", "known_errors": "At 34 sites r²SCAN's search was repeated with twice the effort and another seed. Of their 60 forms, 49 kept their energy within 0.05 eV. Seven came out lower, by up to 0.4 eV (about 30% of r²SCAN's gap), and four higher, by up to 0.75. Forms in five compositions were relaxed again in cells eight times as large, in r²SCAN at the lower cutoff and with no new search. Some bare vacancies then gave their electrons to the band, and fell by 0.4 to 1.5 eV (30% of r²SCAN's gap or more), so the small cell can hold forms that a film wouldn't. They were all three neutral ones whose filled level lay within 0.3 eV of the conduction edge, three of 13 from there to 0.7, and seven of nine at +1 within 0.6, but none of 13 deeper forms. With electrons kept at the defect, 39 levels moved by 0.05 eV (root mean square; 4% of that gap), and 81 formation energies by 0.06, but 20 others, in which more than five atoms move over 0.5 Å, by 0.18 (15%). At the same structures, 16 r²SCAN levels differed in VASP by 0.04 eV, and 40 formation energies by 0.07 (root mean squares; 3 and 5% of the gap). From each method's conduction edge, 29 levels lay on average 0.57 eV higher in r²SCAN than in the RPA with G₀W₀'s edge, and 0.40 higher in HSE06 (19 and 14% of G₀W₀'s gap). DD-PBE0's and HISS's differed from the RPA's by 2 and 5% of it (root mean squares), though their gaps are 17% wider.", "lab_check": "We found no measured energy of H₂ in such a film, so that is unchecked. In crystalline ZnO, r²SCAN's harmonic H–H stretch was 1.4% under the one that measured lines imply.", "cell": {"atoms": "In24 Ga24 Zn24 O96", "side_Å": 12.93, "film's_density_g/cm³": 5.84}, "site": "cell 1, site 133, an O that was chosen beside its cell's widest void", "cell's_gap_eV": {"r²SCAN": 1.29, "HSE06": 2.4, "DD-PBE0": 3.35, "HISS": 3.29, "HSE06, relaxed": 2.44}, "charges": [{"charge": "0", "starting_structures": "33, of which 4 went to another place or bonding", "hydrogen_is": "H₂", "hydrogen": [{"nearest_O_Å": 2.858, "other_H_Å": 0.746, "Bader_charge_e": -0.02}, {"nearest_O_Å": 2.648, "other_H_Å": 0.746, "Bader_charge_e": 0.01}], "from_the_chosen_site_Å": 3.05, "film's_change": {"furthest_move": "O by 0.02 Å"}, "atoms_within_3.5_Å_xyz": "H 0.35 -0.05 0.12; H -0.35 0.05 -0.12; O -2.42 1.62 -0.65; O -2.56 -1.26 -0.99; O 2.29 -1.58 -1.31; O 2.56 1.49 -0.97; O 0.03 1.08 3.02; O -2.57 -0.26 2.10; Zn -2.73 -1.71 0.86; O 1.41 -2.91 1.28; Zn -2.98 1.38 1.16", "H's_wavenumbers_cm⁻¹": [4351, 342, 289, 230, 154, 104], "formation_energy_eV": {"r²SCAN": -0.06, "HSE06": 0.02, "DD-PBE0": 0.02, "HISS": 0.0, "HSE06, relaxed": 0.02}, "to_add_for_a_free_energy_eV": {"for its H, against 0.05 bar of H₂": {"100 °C": 0.48, "250 °C": 0.64, "400 °C": 0.8}}}], "note_on_the_runs": "A run of rough relaxations has up to four, with the time of all and the steps of the longest.", "run_times": ["rough r²SCAN relaxations of a search, in our DFT code, 6 runs (168 to 170 atoms): 51 to 884 s each on 4 vCPUs (AMD EPYC).", "relaxations with a learned potential, and not DFT (170 atoms): 4 s on one shared H100.", "rough r²SCAN relaxations of a search, in our DFT code, 5 runs (168 to 170 atoms): 8 to 40 s each on one H200.", "r²SCAN relaxation and single point, in our DFT code, 2 runs (168 to 170 atoms): 154 to 214 s each on 8 vCPUs (AMD EPYC).", "single points in HSE06, DD-PBE0, HISS, with the search for lower states, in our DFT code, 2 runs (168 to 170 atoms): 42 to 60 s each on one H200.", "HSE06 relaxation and single point, in our DFT code, 2 runs (168 to 170 atoms): 20 to 36 s each on one H200.", "r²SCAN force constants by finite differences, in our DFT code (170 atoms): 333 s on 8 vCPUs (AMD EPYC).", "the molecule H₂ in each method, in our DFT code (2 atoms): 114 s on 8 vCPUs (AMD EPYC).", "single points in r²SCAN, HSE06, DD-PBE0, HISS, with the search for lower states, in our DFT code (168 atoms): 117 s on one H200.", "single points in HSE06, with the search for lower states, in our DFT code (168 atoms): 53 s on one H200."]}